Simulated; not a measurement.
{"formula": "Bi4Te3S3", "space_group": "R3m", "property": "piezoelectric response", "method": {"name": "r²SCAN+rVV10, from the Berry phases and stresses of strained cells, the Born charges and the vibrations at Γ, at 0 K, with the response to a field in r²SCAN", "program": "dft", "known_error": "In our tests of r²SCAN on three crystals like wurtzite, d₃₃ was 2 to 20% from the measured one, and a soft crystal's coefficients, or those whose electrons' and atoms' parts largely cancel, can be much further off."}, "notes": ["The coefficients are the independent ones of one domain, in Voigt's notation, with x along a and y in the plane of a and b. e is for a held strain, and d for a free crystal.", "The remaining notes are on the crystal's structure and ground state.", "Without spin–orbit coupling, the gap in r²SCAN+rVV10 of a compound of Pb, Bi or Po can be far wider than the real one, as it is in PbTe and Bi₂Te₃.", "With spin–orbit coupling a gap in r²SCAN+rVV10 is usually too narrow, so it needn't be nearer the real one than the gap without."], "caution": "Some of these results are doubtful; see the notes after them.", "values": {"largest_longitudinal_e_C_per_m2": 0.48, "largest_longitudinal_d_pC_per_N": 15.8, "largest_shear_d_pC_per_N": 29.7, "size_of_hydrostatic_d_pC_per_N": 9.6, "largest_longitudinal_g_mV_m_per_N": 74.2, "largest_thickness_coupling_k2_percent": 2.4, "largest_shear_thickness_coupling_k2_percent": 1.3, "largest_clamped_film_e31f_C_per_m2": 0.52, "largest_harvesting_figure_GPa": 0.3, "e_C_per_m2": {"e15": 0.29, "e22": 0.24, "e31": 0.15, "e33": 0.34}, "d_pC_per_N": {"d15": 25.8, "d22": 7.3, "d31": -0.4, "d33": 10.5}, "elastic_constants_GPa": {"C11": 84.0, "C12": 22.8, "C13": 18.7, "C33": 34.0, "C44": 15.9, "C14": 8.2}}, "structure": {"cell": {"a": 4.197, "c": 59.633}, "sites": [["Bi", "3a", 0, 0, 0], ["Bi", "3a", 0, 0, 0.1013], ["Bi", "3a", 0, 0, 0.4937], ["Bi", "3a", 0, 0, 0.6072], ["Te", "3a", 0, 0, 0.1907], ["Te", "3a", 0, 0, 0.4046], ["Te", "3a", 0, 0, 0.9103], ["S", "3a", 0, 0, 0.3038], ["S", "3a", 0, 0, 0.689], ["S", "3a", 0, 0, 0.7979]], "relaxed_in": "r²SCAN+rVV10", "starting_structure": "a calculated one from the Materials Project"}, "ground_state": {"method": "r²SCAN+rVV10", "program": "dft", "energy_above_hull_meV_per_atom": 14, "magnetic_order": "none"}, "notes_on_the_results": {"notes": ["The longitudinal e is largest in size along (x, y, z) = (0.00, 0.81, 0.58), at +0.48 C/m². Of that, +0.07 comes from the electrons with the atoms held, and +0.41 from the atoms' shifts, to which the vibration at 133 cm⁻¹ (55% S, 35% Te and 10% Bi, by kinetic energy) gives +0.42.", "A plate's most nearly longitudinal thickness vibration has a coupling k² of up to 2.4%, with the plate's normal along c. Along it, the static permittivity with the cell held is 15.6, and the stiffness against stretching is 34 GPa. A shear thickness vibration's k² is up to 1.3%, with the normal along a. Its motion is along (x, y, z) = (0.00, −0.41, 0.91), with an e of 0.36 C/m² in size and a stiffness at zero field of 12.2 GPa. The static permittivity along that normal is 90.6.", "In a film that its substrate holds in the plane, the transverse coefficient e₃₁,f, which is the charge on its faces for a stretch in the plane, is up to 0.52 C/m² in size, with the film's normal along (x, y, z) = (0.00, 1.00, 0.08). With that normal, e₃₁,f is −0.52 C/m² for a stretch along (x, y, z) = (1.00, 0.00, 0.00), against −0.11 for one across that. Of the −0.52, −0.15 comes from the electrons with the atoms held, and −0.37 from the atoms' shifts, to which the vibration at 84 cm⁻¹ (37% Bi, 35% Te and 28% S, by kinetic energy) gives −0.26. The harvesting figure e₃₁,f²/ε is up to 0.3 GPa, with the normal along (x, y, z) = (0.00, 0.99, 0.15), where the film's relative permittivity is 89.7.", "In size, the largest longitudinal d is 15.8 pC/N, along (x, y, z) = (0.00, 0.81, 0.58). The largest voltage coefficient g of a plate with electrodes on its faces, which is d over the free crystal's permittivity, both along its normal, is 74.2 mV m/N, along c. The largest shear coefficient of any cut is 29.7 pC/N in size, with the field along a, and the shear in a plane that contains the field. The hydrostatic coefficient, which is the polarisation that an equal pressure on all sides gives, is 9.6 pC/N in size. For a field along the polar axis, in whichever sense gives the larger result, the least of the three principal strain coefficients is −0.4 pC/N. That is no further from zero than its error of 0.8 pC/N, so its sign isn't settled.", "The lowest vibration at Γ, at 15 cm⁻¹, is too near zero to tell whether the crystal would distort.", "Spin–orbit coupling closes the gap in r²SCAN+rVV10, so these values, which leave it out, may be far off."]}, "run_times": {"this_property": ["r²SCAN+rVV10 finite-difference Γ-point phonons with their ground state (10 atoms, 169 k-points): 2.0 min on 16 vCPUs (AMD EPYC).", "r²SCAN DFPT permittivity and Born charges with their ground state (10 atoms, 169 k-points, 392-point k-mesh for the density and further k-points of its own for the field's response): 48 min on 4 vCPUs (AMD EPYC 7R43).", "r²SCAN+rVV10 single point with Berry-phase polarisation, 5 runs (10 atoms, 11×11×11 k-mesh): 2.2 to 6.2 min each on 16 vCPUs (AMD EPYC), summing to 22 min.", "Together these used 9.6 vCPU-hours."]}}